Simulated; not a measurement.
{"formula": "ZnGaAsS", "space_group": "R3m", "property": "point defect", "of": {"defect": "S vacancy"}, "method": {"name": "r²SCAN supercell at one k-point, searched from several starting structures in PBEsol, corrected for its size, and set against HSE06's band edges", "program": "VASP 6.6.1, with our DFT code for the band edges and the permittivity, and pydefect 0.10.1 for the correction", "known_error": "Seven anion vacancies' levels were 0.6 eV from measured ones on average; formation energies were 0.5 eV off for Schottky and Frenkel pairs, nearly all in halides, and a like calculation of neutral oxygen vacancies was 0.8 eV off."}, "notes": ["Charges from +2 to −4 were calculated, in a supercell of 48 atoms whose images lie 10.4 Å apart. There, at one mean-value k-point, away from Γ, VASP relaxed 20 defect structures with PBEsol, and then, with r²SCAN, the best at each charge that the defect held. A relaxation stops, often at its first step in the second functional, once it is predicted to gain under 4 meV more in the first or 8 meV in the second, and that gain is counted. One that runs out of steps may have up to 50 meV left. The size correction (after Kumagai and Oba) uses a static permittivity of 10.7 to 11.1 by axis.", "The remaining notes are on the crystal's structure and ground state.", "The gap in r²SCAN is typically 20 to 30% too narrow, by our tests."], "caution": "Some of these results are doubtful; see the notes after them.", "values": {"host_band_gap_eV": 1.92, "stable_charges": [2, 0, -2], "further_charges_may_be_stable": true, "transition_levels": [{"charges": "+2/0", "above_valence_band_eV": 0.42, "below_conduction_band_eV": 1.5}, {"charges": "0/-2", "above_valence_band_eV": 1.53, "below_conduction_band_eV": 0.39}], "formation_energy_with_fermi_level_at_valence_band_top_eV": {"+2": 0.85, "+1": 1.48, "0": 1.69, "-1": 3.29, "-2": 4.74, "-3": 7.14, "-4": 9.36}, "formation_energy_with_fermi_level_in_mid_gap_eV": 1.69, "growth_for_these_energies": {"favours_the_defect": "most", "chemical_potentials_from_elements_at_0_K_eV": {"S": -1.96}, "in_equilibrium_with": ["the phases into which the crystal would decompose, in its place", "elemental Zn", "solid ZnS from the Materials Project"]}, "opposite_growth": {"chemical_potentials_from_elements_at_0_K_eV": {"S": -0.82}, "in_equilibrium_with": ["the phases into which the crystal would decompose, in its place", "elemental As", "solid GaAs from the Materials Project", "solid ZnS from the Materials Project", "solid ZnGa₂S₄ from the Materials Project"], "adds_to_formation_energy_eV": 1.14}, "capture_of_a_carrier": {"charge_before": 2, "captures": "electron", "zero_phonon_line_eV": 1.29, "relaxation_energy_eV": 0.68, "mean_phonon_energy_meV": 12, "huang_rhys_factor": 55.5, "classical_barrier_to_nonradiative_capture_eV": 0.14, "emission_peak_if_radiative_eV": 0.61, "emission_width_at_300_K_eV": 0.45}}, "structure": {"cell": {"a": 3.922, "c": 19.163}, "sites": [["Zn", "3a", 0, 0, 0], ["Ga", "3a", 0, 0, 0.4974], ["As", "3a", 0, 0, 0.8732], ["S", "3a", 0, 0, 0.3748]], "relaxed_in": "r²SCAN", "starting_structure": "a calculated one, made by putting other elements into a structure from the Materials Project or the Crystallography Open Database and relaxing it with the learned potential PET-OMat"}, "ground_state": {"method": "r²SCAN", "program": "our DFT code", "energy_above_hull_meV_per_atom": 40, "magnetic_order": "none"}, "notes_on_the_results": {"notes": ["Aligned by the mean electrostatic potential, HSE06's valence-band top lies 0.21 eV below r²SCAN's, and its conduction-band bottom 0.23 eV above r²SCAN's, whose gap is 1.48 eV with the supercell's settings. Unless it is said below, a deep level stays put while those edges move, so its depth changes by that edge's shift.", "The level (+2/0) takes more than one electron at once (negative U), and there the charge +1 lies 0.21 eV higher. The level (0/−2) takes more than one electron at once, but there the charge −1 lies 0.07 eV higher, so near that a negative U isn't shown.", "At a charge of +2, its nearest Ga (at first 2.35 Å away) moves about 0.45 Å outwards, and its 3 nearest Zn (at first 2.40 Å away) move about 0.6 Å outwards. At a charge of 0, its nearest Ga (at first 2.35 Å away) moves about 0.65 Å inwards, and its 3 nearest Zn (at first 2.40 Å away) move by up to 0.5 Å outwards and 0.4 Å inwards. At a charge of −2, its nearest Ga (at first 2.35 Å away) moves about 0.75 Å inwards, and its 3 nearest Zn (at first 2.40 Å away) move about 0.35 Å inwards.", "At a charge of −4 it or the atoms near it can rearrange, but the best such structure that was found misses being stable by 0.78 eV where it comes nearest: one Ga atom nearby moves 2.0 Å, into the empty site, and then has 3 Zn at 2.37 Å.", "These energies put the crystal 40 meV per atom above its competing phases of other formulas, so it is taken as level with them, which narrows the chemical potentials' range or fixes them.", "At a charge of +2 the defect can capture an electron from the conduction-band bottom, which frees 1.29 eV. The atoms then move, by 6.5 amu^½ Å in mass-weighted distance, and give 0.68 eV to phonons, so the emission peaks at 0.61 eV. Of that relaxation, 0.05 eV is the correction for the cell's size, mostly for the ions' polarisation beyond it. The motion and its forces are only those within the cell. By the forces that set off that motion, the phonons' mean energy is 12 meV, and so the Huang–Rhys factor is 56. That makes the band 0.22 eV wide at half its height in the cold, and 0.45 eV at 300 K. The two states' parabolas cross 0.14 eV up, which is the classical barrier to capture without light. Any error in HSE06's gap passes into these energies. This capture is at the level (+2/+1), 0.63 eV above the valence-band top and 1.29 eV below the conduction-band bottom. That isn't among the levels above, since the state at a charge of +1 misses being stable by 0.21 eV where it comes nearest. In that state, with one unpaired electron and 45% of the atoms' spin on one Ga, its nearest Ga (at first 2.35 Å away) moves about 0.25 Å inwards, and its 3 nearest Zn (at first 2.40 Å away) move about 0.45 Å outwards. Stiff modes rule the phonons' mean energy, so the Huang–Rhys factor is a lower bound. In our tests in GaN, this method's emission peaks were 0.15 to 0.9 eV too low.", "With the Fermi level at the conduction-band bottom, As on S's site and a distant vacancy of As together cost 0.6 eV less, so there this vacancy may turn into such a pair.", "The size correction reaches 3.1 eV, so the energy at a charge of −3 and −4 is less sure. Only the nearest neighbours are listed, so longer bonds may be left out."]}, "run_times": {"this_property": ["Our DFT code, r²SCAN single point (4 atoms, 108 k-points): 7 s on 4 vCPUs (Intel Xeon).", "Our DFT code, HSE06 single point with band energies (4 atoms, 196 k-points, bands at 1 k-point): 32 s on 16 vCPUs (AMD EPYC).", "Our DFT code, r²SCAN single point with band energies (4 atoms, 256 k-points, bands at 4 k-points): 6 s on 4 vCPUs (AMD EPYC).", "Our DFT code, r²SCAN DFPT Γ-point phonons, permittivity and Born charges with their ground state (4 atoms, 256 k-points, 864-point k-mesh for the density and further k-points of its own for the field's response): 91 s on 4 vCPUs (AMD EPYC).", "pydefect, finite-size charge corrections, 25 runs: 2 to 3 s each on 4 vCPUs (AMD EPYC), summing to 66 s.", "Its runs, timed or not, include those on the perfect crystal, and any on an element, but not those behind its hull of competing phases."]}}